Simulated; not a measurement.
{"formula": "Ti2CrNiIr2Ga2", "space_group": "P-4m2", "property": "magnetic moments under pressure", "method": {"name": "r²SCAN, from cells of slightly less and more volume with the shape and atoms relaxed, at 0 K", "program": "dft", "known_error": "In our tests of r²SCAN on three strongly magnetic metals, the net moment's fall with pressure was within 12% of the measured one in two of them, but three times too small in YFe₂, and in 29 crystals whose d ln m/d ln V was 1 or more, another meta-GGA found no magnetic order in half, and typically differed by a factor of two in the rest."}, "notes": ["The values leave out spin–orbit coupling.", "The remaining notes are on the crystal's structure and ground state.", "r²SCAN puts the magnetic metals Cr, Fe and Co too low in energy beside many of their compounds, so one that has been made can seem unstable, most of all where that element is among its competing phases.", "r²SCAN can give a metal moments that are too large, or that the real one lacks, and can choose the wrong order."], "caution": "Some of these results are doubtful; see the notes after them.", "values": {"log_moment_slope_with_log_volume": 1.89, "hydrostatic_bulk_modulus_GPa": 197}, "structure": {"cell": {"a": 4.261, "c": 6.068}, "sites": [["Ti", "2g", 0, 0.5, 0.2536], ["Cr", "1a", 0, 0, 0], ["Ni", "1c", 0.5, 0.5, 0.5], ["Ir", "1b", 0.5, 0.5, 0], ["Ir", "1d", 0, 0, 0.5], ["Ga", "2g", 0, 0.5, 0.7444]], "relaxed_in": "r²SCAN", "starting_structure": "a calculated one from the Open Quantum Materials Database"}, "ground_state": {"method": "r²SCAN", "program": "dft", "energy_above_hull_meV_per_atom": 30, "magnetic_order": "ferrimagnetic"}, "notes_on_the_results": {"notes": ["With 2% less and more volume (steps of 0.02 in ln V), and the shape and atoms relaxed, in the same magnetic order, the pressure changes by +4.13 and −3.75 GPa, which is a bulk modulus of 197 GPa. Each 1% of volume changes a by 0.31% and c by 0.37%.", "The integral of the spin density's size, which is 0.54 μB per atom, changes by −3.80% when squeezed and by +3.74% when stretched, so d ln m/d ln V is 1.89. The net moment changes by −0.053 and +0.063 μB per formula unit.", "Its elastic constants didn't settle whether the structure is mechanically stable, and these results are for it with its symmetry kept."]}, "run_times": {"this_property": ["r²SCAN relaxation in a fixed cell, 7 runs (8 atoms, 768 k-points, spin-polarised): from 10 s (1 step) to 46 s (4 steps) on 16 vCPUs, summing to 2.9 min."]}}